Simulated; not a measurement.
{"formula": "Ca5Co2Nb4O18", "space_group": "Pc", "property": "Bader charges", "method": {"name": "r²SCAN+U (U = 2.3 eV on Co), with Bader's analysis of the density", "program": "our DFT code", "known_error": "In our tests on over 100 crystals, our DFT code's and VASP's mean charges of an element differed by 0.01 e in the median, and by about 0.3 e at most, in perchlorates, where our DFT code's match a calculation with all the electrons."}, "notes": ["Sites are numbered by element in the order of the structure's list, and are given only where an element's atoms differ by 0.05 e or more.", "A Bader charge is not an oxidation state: in a salt it's usually smaller, and in an alloy it also counts how the atoms share the space.", "Our own script averages the atoms' charges, and gives any maximum of the density on a bond between two like atoms of a non-metal or metalloid to those atoms.", "The remaining notes are on the crystal's structure and ground state.", "In a compound of low-spin Fe, Co or Ni without moments, the gap in r²SCAN+U can be too wide as well as too narrow."], "structure": {"cell": {"a": 9.373, "b": 5.366, "c": 16.319, "beta": 124.7}, "sites": [["Ca", "2a", 0, 0.2348, 0], ["Ca", "2a", 0.1114, 0.2567, 0.8028], ["Ca", "2a", 0.3257, 0.2467, 0.6599], ["Ca", "2a", 0.4453, 0.2564, 0.4745], ["Ca", "2a", 0.7726, 0.262, 0.1362], ["Co", "2a", 0.3853, 0.2476, 0.0653], ["Co", "2a", 0.8881, 0.2522, 0.5693], ["Nb", "2a", 0.0467, 0.258, 0.4049], ["Nb", "2a", 0.2234, 0.2465, 0.2316], ["Nb", "2a", 0.5719, 0.2506, 0.9082], ["Nb", "2a", 0.7096, 0.2401, 0.7282], ["O", "2a", 0.0145, 0.4618, 0.1506], ["O", "2a", 0.0905, 0.0479, 0.6504], ["O", "2a", 0.1534, 0.1733, 0.3254], ["O", "2a", 0.2089, 0.4574, 0.9596], ["O", "2a", 0.235, 0.0373, 0.5111], ["O", "2a", 0.2885, 0.3192, 0.14], ["O", "2a", 0.3489, 0.4632, 0.8179], ["O", "2a", 0.4202, 0.0273, 0.3159], ["O", "2a", 0.4766, 0.1774, 0.9881], ["O", "2a", 0.5393, 0.4688, 0.6239], ["O", "2a", 0.559, 0.0321, 0.1662], ["O", "2a", 0.6279, 0.3213, 0.8121], ["O", "2a", 0.6875, 0.4625, 0.4925], ["O", "2a", 0.7662, 0.0411, 0.9932], ["O", "2a", 0.8186, 0.1751, 0.6563], ["O", "2a", 0.8836, 0.4593, 0.2892], ["O", "2a", 0.9113, 0.0565, 0.8449], ["O", "2a", 0.9666, 0.3235, 0.4859]], "relaxed_in": "r²SCAN+U (U = 2.3 eV on Co)", "starting_structure": "a calculated one from the Alexandria database"}, "values": {"mean_charges_e": {"Ca": 1.61, "Co": 1.58, "Nb": 2.84, "O": -1.25}, "charges_of_unlike_sites_e": {"O1": -1.26, "O2": -1.26, "O3": -1.34, "O4": -1.26, "O5": -1.27, "O6": -1.24, "O7": -1.32, "O8": -1.26, "O9": -1.26, "O10": -1.25, "O11": -1.16, "O12": -1.23, "O13": -1.22, "O14": -1.2, "O15": -1.25, "O16": -1.3, "O17": -1.3, "O18": -1.19}, "mean_basin_volumes_Å3": {"Ca": 11.3, "Co": 7.2, "Nb": 8.8, "O": 12.8}}, "ground_state": {"method": "r²SCAN+U", "program": "our DFT code", "energy_above_hull_meV_per_atom": 53, "magnetic_order": "none"}, "run_times": {"this_property": ["Our DFT code, r²SCAN+U single point with Bader charges (58 atoms, 60 k-points): 66 s on 16 vCPUs (AMD EPYC)."]}}